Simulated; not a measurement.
{"formula": "KPb2Cl5", "space_group": "P2_1/c", "property": "the gap and the moments in a hybrid functional", "method": {"name": "a hybrid functional, starting from the crystal as relaxed in r²SCAN+rVV10", "program": "dft", "settings": {"hybrid": "r2SCANh"}, "run_in": "r²SCANh", "as_run": ["The DFT code calculated the crystal as relaxed in r²SCAN+rVV10, with no atom moved, in r²SCANh, which has 10% exact exchange at every range, with the rest of exchange and correlation from r²SCAN."], "in_general": "Bands and any moments are made self-consistent in the hybrid from the ground state's magnetic order, with atoms held and without spin–orbit coupling. The less a crystal screens, the more exact exchange it needs. In our tests against 125 nonmagnetic solids' measured gaps, HSE06 was mostly nearer where PBE0 gave under 5 eV, which averaged 0.5 too wide. PBE0 was nearer above. Beyond 6.5 eV both fell short. The DFT code gives the levels and the moments, and our own scripts find the band edges among them.", "caveats": ["Spin–orbit coupling, which is left out, may narrow this gap. In our tests on 186 insulators with lead, pooled over methods from PBE and r²SCAN to hybrids and G₀W₀, it took 0.3 eV off the gap in the median, and up to 1.4."]}, "notes": ["The DFT code calculated the crystal as relaxed in r²SCAN+rVV10, with no atom moved, in r²SCANh, which has 10% exact exchange at every range, with the rest of exchange and correlation from r²SCAN."], "values": {"band_gap_by_r²SCANh_in_eV": 4.67}, "structure": {"cell": {"a": 8.81, "b": 7.871, "c": 12.409, "beta": 89.98}, "sites": [["K", "4e", 0.0088, 0.0513, 0.3302], ["Pb", "4e", 0.2449, 0.5689, 0.4931], ["Pb", "4e", 0.5065, 0.0124, 0.3248], ["Cl", "4e", 0.0422, 0.1786, 0.0843], ["Cl", "4e", 0.2638, 0.6891, 0.7222], ["Cl", "4e", 0.2702, 0.156, 0.8113], ["Cl", "4e", 0.2747, 0.5386, 0.9988], ["Cl", "4e", 0.4571, 0.1671, 0.0978]], "relaxed_in": "r²SCAN+rVV10", "starting_structure": "a measured one from the Crystallography Open Database"}, "notes_on_the_results": {"notes": ["Band gap (r²SCANh): 4.67 eV, indirect, from Γ to a point near k = (0.06, 0.39, 0.33). The least direct gap is 4.80 eV, at a point near k = (0.12, 0.21, 0.14). Spin–orbit coupling, which is left out, may narrow this gap. In our tests on 186 insulators with lead, pooled over methods from PBE and r²SCAN to hybrids and G₀W₀, it took 0.3 eV off the gap in the median, and up to 1.4. r²SCAN+rVV10's own gap is 4.03 eV, and its least direct gap is 4.16 eV. Here k is in the reciprocal axes of the conventional cell."]}, "run_times": {"this_calculation": ["r²SCANh single point with band energies (32 atoms, 8 k-points, bands at 6 k-points): 4.8 min on 32 vCPUs (Intel Xeon)."]}}